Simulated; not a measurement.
{"title": "Selective deposition: binding and first reactions of BuSH [butanethiol] on W(110), with half a layer of O in threefold hollows (2×1)", "notation": "A star marks what is bound to the surface.", "series": [{"series": "Selective deposition: BuSH [butanethiol] on each surface", "what_changes": "the surface"}, {"series": "Selective deposition: each inhibitor on W(110), with half a layer of O in threefold hollows (2×1)", "what_changes": "the inhibitor"}], "method": {"slab": "The slab was cut from the bulk crystal, with 4 atomic layers. The lowest 2 are held at the bulk's places. For this record DFT relaxed all but the 32 held atoms of the slab's 72 (W₆₄O₈), in a periodic cell of 10.95 by 10.95 Å at 109° (1.13 nm²) that is 30 Å high.", "dft": "Plane-wave PAW DFT, with a cutoff of 540 eV (around which the plane waves fade out), a 3×3 mesh of k-points centred on Γ, Gaussian smearing of 0.2 eV and a dipole correction. Each gas is one molecule in a box, at the same cutoff. Structures were converged on r²SCAN+rVV10's own forces, to 0.03 eV/Å unless a doubt says otherwise, by our optimiser, in which a learned potential only chooses the next point. Each energy is then a single point with a search for lower electronic states, magnetic ones included. The values in optB88-vdW, rev-vdW-DF2 and RPBE are such single points on r²SCAN+rVV10's structures, and not those methods' own minima or saddles. RPBE has no dispersion term, so can put a state that dispersion binds, as it does a large adsorbed molecule, far too high.", "search_for_poses": "Poses of the whole molecule were proposed by the learned potential PET-MAD-S 1.6.0 and another learned potential, from 240 starts and by brief heating. DFT relaxed 7 of the lowest. The bound state is the lowest that stayed whole, of those and of the reactions' own starts, and a lower one may exist.", "search_for_reactions": "The sorts of reaction were chosen by rule, from the molecule's groups and the face's sites. Each was searched with the potential PET-MAD (PET-MAD-S 1.6, learned from r²SCAN without spin), with D3(BJ) added, from many docked starts at a few sites of each kind and from the lowest poses, by climbing from half-made bonds and by driving them. DFT followed the likeliest paths of the likeliest sorts, going by their tops and by how firmly their products are held. A product is its own path's, and a lower one may lie at another site. A saddle has a negative curvature in DFT, and was followed down on both sides. No barrier was searched for between the gas, the bound state and a path's own start. A lower path, or another reaction altogether, may exist.", "warnings": "The optimiser's points go through the program's interface for dynamics, which can warn of a trajectory's energy whenever the search jumps to an unrelated structure. A real change of electronic state at a given structure shows against its single point, and is then listed as a doubt.", "states": "All of these are r²SCAN+rVV10's, unless a key names another method. An atom's number is its place in the cell, and a bonded neighbour is any atom within about 1.3 times the sum of the covalent radii, which at a saddle can be a mere contact. Energies count from the surface before the step, with any arriving gas far away. An imaginary wavenumber is from DFT's curvature along a direction that the optimiser's model gave, so its size is a lower limit. Where a molecule has no bound empty level, its LUMO is a state of its box. A d band's centre is taken from 10 eV below the Fermi level to 5 eV above. The dipole is the whole cell's, and is positive where its positive end is on top. Lists of vibrations hold the other atoms still, and so can give a smaller imaginary one. Positions are those of the molecule and the atoms that hold it, with the vacuum along +z."}, "known_errors": ["This method's transition states missed our check against measurements: r²SCAN+rVV10 put 18 of 19, mostly of small molecules on silicon and metals, lower against the gas than experiments do, and was off by 0.38 eV on average (76% of their mean size, or 3.7 decades in a rate at 250 °C), and rev-vdW-DF2 by 0.30 eV (59%). A second check judged r²SCAN+rVV10's mean errors by pass marks that we fixed beforehand. Its measurements are mostly of small molecules, and its desorptions mostly of weakly bound ones, near 200 K. The 55 free-energy barriers to desorption from metals were 22% off, mostly too high, which passes, but is no better than guessing one value for all (rev-vdW-DF2 was 30% off, mostly too low, and misses). Without Au and Ag r²SCAN+rVV10's error is 32%, which would miss. The 31 on bare oxides and graphite were 18% off, which passes (rev-vdW-DF2 was 29% off, and misses). The 20 prefactors of desorption were 1.5 decades off, mostly too high, which only just passes, but is no better than guessing one value for all. The 16 free-energy barriers to a first reaction on metals were 26% off, mostly too low, which misses (rev-vdW-DF2 was 26% off, mostly too low, and misses). The 14 free-energy barriers to a layer's decomposition on metals were 51% off, mostly too high, which misses, and is no better than guessing one value for all (rev-vdW-DF2 was 50% off, and misses). The worst was four times too high, in a perfect layer that left its fragments no free site, and 3 more layers gave no value. The 10 chances that a precursor reacts at a collision were 4.2 decades off, too high in 8, which misses, and is no better than guessing one value for all (rev-vdW-DF2 was 4.0 decades off, too high in 8, and misses). About half of those references are our estimates from the dose that saturates a face, whereas the calculation is for its best site. The 12 chances that H₂ or CH₄ reacts at a collision with a metal were 1.6 decades off, too high in 12, which passes (rev-vdW-DF2 was 1.0 decades off, too high in 10, and passes). The 43 full layers' densities were 27% off, which misses. On metals the outcome was right for 42 of 43 molecules that react on heating, and 18 of 27 that leave whole, which misses. Another 5 of its slowest cases hadn't ended. No rate was checked for a precursor of Mo, Ru or Hf, on a native oxide, or for any precursor on a layer.", "In r²SCAN+rVV10, 39 bound states moved by 0.02 eV on average (1% of the binding), and by 0.2 eV at most. The tops of 34 fastest reactions moved by 0.11 eV (11% of the barrier): four were lower by 0.1 to 0.5 eV, and three were higher, the worst by 0.8 and 1.2 eV. Once a slower reaction's top fell by 0.5 eV, which made it the fastest. Both searches share their potentials and their rules for sites, so they can miss the same path.", "Outside the rates, energies are electronic ones, extrapolated to no smearing, with no zero-point, thermal or entropy terms and no spin–orbit coupling. They hold for this slab and coverage, and the slab's size wasn't varied for this case.", "The face is one ideal slab, without steps, defects or impurities other than any that its description names, and it carries one such molecule in each cell.", "These are calculated steps on ideal slabs, and no forecast of whether or where a film grows, even where the methods agree. A rule that we built on such steps called 22 of 50 published cases of selective deposition rightly (44%), where always saying “no selectivity” gets 25."], "binding": {"value": {"quantity": "adsorption energy, which is negative where it binds. With its sign turned it's the barrier to desorption, if none lies in the way of adsorption", "eV": {"r²SCAN+rVV10": -1.39, "optB88-vdW": -1.33, "rev-vdW-DF2": -1.23, "RPBE": 0.03}, "agreement": "The slab's 3 methods with dispersion agree on the sign, and span 0.16 eV, or 12% of r²SCAN+rVV10's value."}, "relaxed_poses_above_the_lowest_in_r²SCAN+rVV10_eV": "0.00 (it reacted), 0.04 (it reacted), 1.23, 1.24, 1.24, 1.24, 1.26. These are the relaxations' own energies, before any search for a lower magnetic state.", "held_by": "1 bond between its S and the face's W", "shortest_distances_Å": {"its S to the face's W": 2.59}, "states": {"the surface alone": {"bonded_neighbours_Å": {"W57": "O69 2.04, 10 W at 2.63 to 3.20", "W58": "O70 2.04, 10 W at 2.63 to 3.19"}, "bader_charges_e": {"W57": 0.38, "W58": 0.38}, "work_function_eV": 5.13, "d_band_centres_from_the_fermi_level_eV": {"W57": -0.55, "W58": -0.55}, "dipole_e_Å": 0.0}, "the free molecule": {"bonded_neighbours_Å": {"S77": "H87 1.34, C76 1.82", "H84": "C75 1.10"}, "bader_charges_e": {"S77": 0.0, "H84": -0.02}, "homo_lumo_gap_eV": {"r²SCAN+rVV10": 5.37}}, "the bound molecule": {"bonded_neighbours_Å": {"W57": "O69 2.15, S77 2.59, 10 W at 2.63 to 3.27", "W58": "O70 2.05, 10 W at 2.63 to 3.22", "S77": "H87 1.35, C76 1.84, W57 2.59", "H84": "C75 1.10"}, "bader_charges_e": {"W57": 0.48, "W58": 0.37, "S77": -0.04, "H84": -0.03, "sum over the atoms from the gas": 0.12}, "work_function_eV": 4.11, "dipole_e_Å": 0.63}}, "vibrations": {"method": "r²SCAN+rVV10, harmonic, with imaginary wavenumbers written as negative", "moving_atoms": "C4H10S", "zero_point_energy_less_the_reactants_eV": 0.03, "wavenumbers_per_cm": [3109, 3100, 3072, 3048, 3046, 3020, 3005, 2996, 2865, 2612, 1493, 1482, 1476, 1459, 1452, 1396, 1371, 1318, 1316, 1292, 1243, 1219, 1126, 1090, 1063, 1031, 941, 901, 857, 764, 722, 687, 565, 389, 328, 246, 213, 178, 159, 135, 105, 86, 64, 45, 31]}, "positions_Å": "W57 8.99 5.22 12.78; W58 8.12 7.83 12.64; C73 6.41 9.64 16.66; C74 7.65 8.75 16.74; C75 7.40 7.37 16.15; C76 8.62 6.48 16.26; S77 8.54 4.91 15.31; H78 6.08 9.74 15.62; H79 5.58 9.22 17.23; H80 6.62 10.64 17.04; H81 7.97 8.65 17.79; H82 8.48 9.22 16.20; H83 6.53 6.90 16.61; H84 7.13 7.50 15.08; H85 8.81 6.19 17.30; H86 9.51 6.96 15.87; H87 7.24 4.61 15.52"}, "reactions": [{"sort": "scission of its S–H bond on the face's metal atoms", "equation": "BuSH → SBu* + H*, by S–H scission, on the face's metal atoms", "reacting_bonds": {"where_the_path's_search_began": "over one W atom", "bonds_to_break": ["S77–H87"], "pairs_that_the_search_drew_together": ["H87–W59", "S77–W59"]}, "outcome": "One saddle was found on the path. The product has a lower form, which a learned potential found and DFT relaxed, and the way to it wasn't calculated. The reaction energy is that form's.", "values": [{"quantity": "barrier, from the bound molecule to the highest saddle", "eV": {"r²SCAN+rVV10": 0.33, "optB88-vdW": 0.41, "rev-vdW-DF2": 0.34, "RPBE": 0.41}, "agreement": "The slab's 3 methods with dispersion span 0.08 eV, or 24% of r²SCAN+rVV10's value."}, {"quantity": "energy of the highest saddle, from the reactants apart", "eV": {"r²SCAN+rVV10": -1.06, "optB88-vdW": -0.92, "rev-vdW-DF2": -0.89, "RPBE": 0.44}, "agreement": "The slab's 3 methods with dispersion agree on the sign, and span 0.17 eV, or 16% of r²SCAN+rVV10's value. RPBE, without dispersion, has the opposite sign to r²SCAN+rVV10."}, {"quantity": "reaction energy with all the products on the surface, from the reactants apart", "eV": {"r²SCAN+rVV10": -2.71, "optB88-vdW": -2.34, "rev-vdW-DF2": -2.39, "RPBE": -1.21}, "agreement": "The slab's 3 methods with dispersion agree on the sign, and span 0.37 eV, or 14% of r²SCAN+rVV10's value. RPBE, without dispersion, has the same sign as r²SCAN+rVV10."}], "notes": ["In the potential, 4 of the 22 paths that were found reached the product with no saddle."], "states": [{"state": "the path's start", "is": "a minimum", "energy_eV": -1.38, "lengths_Å": {"S77–H87": 1.35, "H87–W59": 3.04, "S77–W59": 2.56}, "bonded_neighbours_Å": {"W59": "O71 2.16, S77 2.56, 10 W at 2.62 to 3.28", "S77": "H87 1.35, C76 1.85, W59 2.56", "H87": "S77 1.35"}, "bader_charges_e": {"W59": 0.49, "S77": -0.06, "H87": 0.03, "sum over the atoms from the gas": 0.08}, "work_function_eV": 4.2, "dipole_e_Å": 0.57}, {"state": "the saddle", "is": "a saddle", "energy_eV": -1.06, "lengths_Å": {"S77–H87": 1.48, "H87–W59": 2.1, "S77–W59": 2.66}, "imaginary_wavenumber_per_cm": 545, "bonded_neighbours_Å": {"W59": "H87 2.10, O71 2.11, 10 W at 2.61 to 3.21, S77 2.66", "S77": "H87 1.48, C76 1.84, W59 2.66, W55 2.66", "H87": "S77 1.48, W59 2.10"}, "bader_charges_e": {"W59": 0.47, "S77": -0.21, "H87": 0.03, "sum over the atoms from the gas": -0.03}, "work_function_eV": 4.22, "dipole_e_Å": 0.56, "other_bonds_since_the_reactants": "W55–S77 formed"}, {"state": "the path's end", "is": "a minimum", "energy_eV": -2.43, "lengths_Å": {"S77–H87": 2.77, "H87–W59": 2.87, "S77–W59": 2.42}, "bonded_neighbours_Å": {"W59": "O71 2.10, S77 2.42, 10 W at 2.64 to 3.24", "S77": "C76 1.85, W59 2.42, W55 2.54", "H87": "W58 1.84, W54 1.91"}, "bader_charges_e": {"W59": 0.62, "S77": -0.44, "H87": -0.39, "sum over the atoms from the gas": -0.73}, "work_function_eV": 4.54, "dipole_e_Å": 0.35, "other_bonds_since_the_reactants": "W54–H87, W55–S77 and W58–H87 formed"}, {"state": "the settled product", "bonded_neighbours_Å": {"W59": "H87 2.05, O71 2.12, S77 2.42, 10 W at 2.70 to 3.22", "S77": "C76 1.86, W59 2.42, W60 2.46, W55 2.56", "H87": "W58 1.86, W59 2.05"}, "bader_charges_e": {"W59": 0.7, "S77": -0.56, "H87": -0.43}, "work_function_eV": 4.33, "dipole_e_Å": 0.48}], "vibrations_at_its_top": {"method": "r²SCAN+rVV10, harmonic, with imaginary wavenumbers written as negative", "moving_atoms": "C4H10S", "zero_point_energy_less_the_reactants_eV": -0.07, "wavenumbers_per_cm": [3126, 3100, 3072, 3051, 3050, 3030, 3007, 2991, 2858, 1540, 1492, 1483, 1476, 1464, 1454, 1398, 1369, 1320, 1312, 1291, 1222, 1213, 1110, 1067, 1059, 1020, 916, 906, 783, 744, 724, 663, 400, 352, 251, 224, 213, 196, 137, 124, 100, 84, 52, 36, -535]}, "positions_Å": {"the saddle": "W55 8.24 0.00 12.79; W59 10.85 0.06 12.73; C73 8.54 4.78 16.78; C74 9.62 3.71 16.79; C75 9.13 2.42 16.13; C76 10.21 1.36 16.05; S77 9.61 -0.08 15.08; H78 8.23 5.01 15.75; H79 7.65 4.46 17.33; H80 8.90 5.71 17.22; H81 9.93 3.49 17.82; H82 10.50 4.06 16.25; H83 8.24 2.03 16.63; H84 8.80 2.68 15.10; H85 10.45 0.95 17.04; H86 11.12 1.73 15.59; H87 10.73 -0.91 14.58", "the settled product": "W55 8.17 -0.02 12.74; W58 11.77 -2.50 12.70; W59 10.88 0.06 12.75; W60 9.91 2.67 12.72; C73 8.84 4.37 17.74; C74 9.57 3.51 16.72; C75 9.66 2.05 17.16; C76 10.46 1.17 16.21; S77 9.62 1.07 14.56; H78 7.82 4.01 17.89; H79 9.34 4.36 18.71; H80 8.78 5.41 17.40; H81 10.58 3.89 16.55; H82 9.06 3.57 15.76; H83 10.16 1.99 18.13; H84 8.66 1.63 17.29; H85 10.54 0.13 16.55; H86 11.45 1.56 15.99; H87 10.64 -1.63 13.89"}}, {"sort": "scission of its S–H bond at the face's O", "equation": "BuSH → SBu* + H*, by S–H scission, with the H going to the face's O", "reacting_bonds": {"where_the_path's_search_began": "with the molecule's H brought to an O atom bonded to three W, and its S to a W atom bonded to one O and ten W", "bonds_to_form": ["H87–O72"], "bonds_to_break": ["S77–H87"], "pairs_that_the_search_drew_together": ["S77–W60"]}, "outcome": "One saddle was found on the path.", "values": [{"quantity": "barrier, from the bound molecule to the highest saddle", "eV": {"r²SCAN+rVV10": 0.4, "optB88-vdW": 0.47, "rev-vdW-DF2": 0.39, "RPBE": 0.44}, "agreement": "The slab's 3 methods with dispersion span 0.08 eV, or 20% of r²SCAN+rVV10's value."}, {"quantity": "energy of the highest saddle, from the reactants apart", "eV": {"r²SCAN+rVV10": -1.0, "optB88-vdW": -0.87, "rev-vdW-DF2": -0.84, "RPBE": 0.47}, "agreement": "The slab's 3 methods with dispersion agree on the sign, and span 0.16 eV, or 16% of r²SCAN+rVV10's value. RPBE, without dispersion, has the opposite sign to r²SCAN+rVV10."}, {"quantity": "reaction energy with all the products on the surface, from the reactants apart", "eV": {"r²SCAN+rVV10": -1.65, "optB88-vdW": -1.45, "rev-vdW-DF2": -1.41, "RPBE": -0.09}, "agreement": "The slab's 3 methods with dispersion agree on the sign, and span 0.24 eV, or 15% of r²SCAN+rVV10's value. RPBE, without dispersion, has the same sign as r²SCAN+rVV10."}], "states": [{"state": "the saddle", "is": "a saddle", "energy_eV": -1.0, "lengths_Å": {"H87–O72": 1.37, "S77–H87": 1.54, "S77–W60": 2.57}, "angles_deg": {"S77–H87–O72": 151}, "imaginary_wavenumber_per_cm": 1000, "bonded_neighbours_Å": {"W60": "O72 2.22, S77 2.57, 10 W at 2.60 to 3.19", "O72": "W64 2.05, W61 2.09, W60 2.22", "S77": "H87 1.54, C76 1.86, W60 2.57, W56 2.79", "H87": "S77 1.54"}, "bader_charges_e": {"W60": 0.39, "O72": -1.18, "S77": -0.42, "H87": 0.38, "sum over the atoms from the gas": 0.08}, "work_function_eV": 4.2, "dipole_e_Å": 0.57, "other_bonds_since_the_reactants": "W56–S77 formed"}, {"state": "the path's end", "is": "a minimum", "energy_eV": -1.65, "lengths_Å": {"H87–O72": 0.97, "S77–H87": 2.82, "S77–W60": 2.45}, "bonded_neighbours_Å": {"W60": "O72 2.25, S77 2.45, 10 W at 2.61 to 3.23", "O72": "H87 0.97, W64 2.08, W61 2.17, W60 2.25", "S77": "C76 1.87, W60 2.45, W56 2.49", "H87": "O72 0.97"}, "bader_charges_e": {"W60": 0.45, "O72": -1.25, "S77": -0.53, "H87": 0.63, "sum over the atoms from the gas": 0.18}, "work_function_eV": 4.12, "dipole_e_Å": 0.62, "other_bonds_since_the_reactants": "W56–S77 formed"}]}], "other_sorts_that_were_searched": [{"sort": "scission of one of its C–H bonds on the face's metal atoms", "equation": "BuSH → C₄H₉S* + H*, by C–H scission, on the face's metal atoms", "outcome": "The potential ranked it behind those above, so DFT didn't follow it."}, {"sort": "scission of one of its C–H bonds at the face's O", "equation": "BuSH → C₄H₉S* + H*, by C–H scission, with the H going to the face's O", "outcome": "The potential ranked it behind those above, so DFT didn't follow it."}, {"sort": "scission of its C–S bond", "equation": "BuSH → SH* + C₄H₉*", "outcome": "The potential ranked it behind those above, so DFT didn't follow it."}], "rates": {"about": "Rates are by transition-state theory, from each named method's energies on r²SCAN+rVV10's structures, with a value for each temperature. The spread is the range of the methods' logarithms. rev-vdW-DF2 and optB88-vdW are close kin, so their agreement shows little. Gases are ideal, with their translation, rigid rotation, symmetry number and spin. Calculated vibrations are r²SCAN+rVV10's harmonic ones, of the whole molecule and of the surface's light atoms that it engages. A small imaginary one counts as real, and any under 50 cm⁻¹ is raised to that. Estimated vibrations come from a rule of ours, which turns a gas's rigid motions into soft vibrations and is fitted to calculated ones, so their prefactors are only typical ones. On 919 calculated states, most of them outside that fit, it misses the free energy's thermal part by 12% on average (about 13-fold in a rate at 280 °C), and by far more with bulky ligands, so it's shifted to match a like calculated state where there is one. Every site is taken to cover 0.2 nm², to match the calculated one, to ignore its neighbours and to trap each molecule that strikes it while it's empty. Desorption follows from that by detailed balance. “At once” marks a constant over kT/h, about 10¹³ s⁻¹, where this theory fails and no spread is given. A reaction's rate is how fast an unreacted site is converted for good, if that were its only reaction. A product can fall back until its by-product leaves, or until a further step uses it up, which is assumed to take a second. Only the time that a site spends unreacted is counted, so a rate can exceed that step's. An H atom that splits off an arriving molecule on a metal is assumed not to return. The rate includes the wait for a molecule, so it can't exceed the collisions, and methods that all reach that limit may still differ on the barrier. Tunnelling, other conformers and a weakly bound molecule's free gliding are left out, so the spread isn't the whole error. These are single steps on an ideal face, and not rates of growth.", "celsius": [150, 250, 350, 450], "gas_pressure_Pa": 10, "log10_collisions_with_a_site_per_second": [4.4, 4.4, 4.3, 4.3], "the_whole_molecule": {"vibrations": "calculated", "entropy_of_adsorption_J_per_mol_K_at_250_C_and_1_bar": -184, "desorption": {"log10_prefactor_per_second_at_250_C": 17.8, "arrhenius_activation_energy_eV_at_250_C": {"r²SCAN+rVV10": 1.29, "rev-vdW-DF2": 1.13, "optB88-vdW": 1.23}, "log10_rate_constant_per_second": {"r²SCAN+rVV10": [2.4, 5.3, 7.3, 8.7], "rev-vdW-DF2": [4.3, 6.9, 8.6, 9.9], "optB88-vdW": [3.1, 5.9, 7.8, 9.2], "spread": [1.9, 1.6, 1.3, 1.2]}}, "log10_share_of_sites_taken_if_it_did_not_react": {"r²SCAN+rVV10": [0.0, -1.0, -3.0, -4.4], "rev-vdW-DF2": [-0.2, -2.5, -4.3, -5.6], "optB88-vdW": [0.0, -1.5, -3.5, -4.8], "spread": [0.2, 1.5, 1.3, 1.2]}}, "reactions": [{"equation": "BuSH → SBu* + H*, by S–H scission, on the face's metal atoms", "vibrations": "calculated", "over_its_transition_state_from_the_bound_molecule": {"log10_prefactor_per_second_at_250_C": 12.8, "arrhenius_activation_energy_eV_at_250_C": {"r²SCAN+rVV10": 0.25, "rev-vdW-DF2": 0.26, "optB88-vdW": 0.33}, "log10_rate_constant_per_second": {"r²SCAN+rVV10": [9.8, 10.3, 10.7, 11.0], "rev-vdW-DF2": [9.7, 10.3, 10.7, 11.0], "optB88-vdW": [8.8, 9.6, 10.1, 10.5], "spread": [1.0, 0.7, 0.6, 0.5]}}, "log10_reverse_rate_constant_per_second": {"r²SCAN+rVV10": [-6.4, -2.7, -0.1, 1.7], "rev-vdW-DF2": [-4.6, -1.2, 1.1, 2.7], "optB88-vdW": [-3.7, -0.5, 1.7, 3.2], "spread": [2.7, 2.2, 1.8, 1.5]}, "log10_chance_that_a_colliding_molecule_reacts_before_it_leaves": {"r²SCAN+rVV10": [0.0, 0.0, 0.0, 0.0], "rev-vdW-DF2": [0.0, 0.0, 0.0, 0.0], "optB88-vdW": [0.0, 0.0, 0.0, 0.0], "spread": [0.0, 0.0, 0.0, 0.0]}, "log10_rate_per_site_per_second_if_it_were_the_only_reaction": {"r²SCAN+rVV10": [4.4, 4.4, 4.3, 4.3], "rev-vdW-DF2": [4.4, 4.4, 4.3, 4.3], "optB88-vdW": [4.4, 4.4, 4.3, 4.3], "spread": [0.0, 0.0, 0.0, 0.0]}}, {"equation": "BuSH → SBu* + H*, by S–H scission, with the H going to the face's O", "note": "By r²SCAN+rVV10 at 150 °C its product mostly falls back, so its rate rests on the assumed further step, and would be higher if that is quicker.", "vibrations": "calculated and estimated", "over_its_transition_state_from_the_bound_molecule": {"log10_prefactor_per_second_at_250_C": 13.0, "log10_rate_constant_per_second": {"r²SCAN+rVV10": [9.5, 10.1, 10.6, 11.0], "rev-vdW-DF2": [9.5, 10.2, 10.6, 11.0], "optB88-vdW": [8.6, 9.5, 10.0, 10.5], "spread": [0.9, 0.7, 0.6, 0.5]}}, "log10_rate_per_site_per_second_if_it_were_the_only_reaction": {"r²SCAN+rVV10": [3.1, 1.4, -1.0, -2.7], "rev-vdW-DF2": [1.9, -0.9, -2.9, -4.4], "optB88-vdW": [1.3, -0.6, -2.7, -4.2], "spread": [1.8, 2.3, 1.9, 1.7]}}]}, "run_times": ["placing of the adsorbate's starts, by geometry alone: 3 s on 4 vCPUs (AMD EPYC).", "relaxations with a learned potential, and not DFT, 2 runs (87 atoms): 1 to 23 s each on one shared H100.", "anneals by molecular dynamics, and relaxations with a learned potential, and not DFT, 3 runs (87 atoms): 32 to 49 s each on one shared H100.", "search for poses with the learned potential PET-MAD-S 1.6.0 and D3 (87 atoms): 1,005 s on 16 vCPUs (AMD EPYC).", "r²SCAN+rVV10 relaxation, with the learned potential PET-MAD choosing the steps, 13 runs (72 to 87 atoms): 188 to 899 s each on 16 vCPUs (AMD EPYC, Intel Xeon).", "r²SCAN+rVV10 single point, with a search for lower electronic states, 13 runs (72 to 87 atoms): 648 to 3,484 s each on 16 vCPUs (AMD EPYC, Intel Xeon).", "r²SCAN+rVV10 relaxation of a molecule in the DFT code, with the learned potential PET-MAD choosing the steps (15 atoms): 25 s on 8 vCPUs (AMD EPYC).", "r²SCAN+rVV10 single point of a molecule in the DFT code, with a search for lower electronic states (15 atoms): 36 s on 8 vCPUs (AMD EPYC).", "search for the step's paths with the learned potential PET-MAD and D3(BJ), 5 runs (87 atoms): 2,639 to 4,318 s each on 16 vCPUs (AMD EPYC).", "r²SCAN+rVV10 search for saddles and their ends in the DFT code, with the learned potential PET-MAD choosing the steps, 2 runs (87 atoms): 2,926 to 12,353 s each on 32 vCPUs (AMD EPYC, Intel Xeon).", "rev-vdW-DF2 single point, with a search for lower electronic states, 3 runs (72 to 87 atoms): 1,011 to 1,774 s each on 16 vCPUs (Intel Xeon).", "optB88-vdW single point, with a search for lower electronic states, 3 runs (72 to 87 atoms): 954 to 1,667 s each on 16 vCPUs (Intel Xeon).", "RPBE single point, with a search for lower electronic states, 3 runs (72 to 87 atoms): 374 to 1,317 s each on 16 vCPUs (AMD EPYC, Intel Xeon).", "rev-vdW-DF2 single point of a molecule in the DFT code, with a search for lower electronic states (15 atoms): 18 s on 8 vCPUs (AMD EPYC).", "optB88-vdW single point of a molecule in the DFT code, with a search for lower electronic states (15 atoms): 18 s on 8 vCPUs (AMD EPYC).", "RPBE single point of a molecule in the DFT code, with a search for lower electronic states (15 atoms): 21 s on 8 vCPUs (AMD EPYC).", "rev-vdW-DF2 single points on 3 structures in the DFT code, with a search for lower electronic states, 2 runs (87 atoms): 1,184 to 4,505 s each on 16 vCPUs (AMD EPYC, Intel Xeon).", "optB88-vdW single points on 3 structures in the DFT code, with a search for lower electronic states, 2 runs (87 atoms): 1,326 to 2,053 s each on 16 vCPUs (AMD EPYC, Intel Xeon).", "RPBE single points on 3 structures in the DFT code, with a search for lower electronic states, 2 runs (87 atoms): 1,111 to 1,235 s each on 16 vCPUs (AMD EPYC).", "r²SCAN+rVV10 force constants by finite differences in the DFT code, 9 runs (72 to 87 atoms): 419 to 6,092 s each on 16 vCPUs (AMD EPYC, Intel Xeon).", "r²SCAN+rVV10 force constants by finite differences in the DFT code (15 atoms): 478 s on 8 vCPUs (AMD EPYC)."]}